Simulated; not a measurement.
{"formula": "BaAu9Sb2", "space_group": "R-3m", "property": "plasma frequency and Fermi velocity", "method": {"name": "r²SCAN", "program": "The DFT code and BoltzTraP2 26.3.1", "known_error": "In our tests on 28 metals, its plasma frequencies missed the measured ones by 13% in the median and were mostly too high, most of all in the magnets Fe and FeSn, at 1.7 and 2.6 times the measured."}, "notes": ["BoltzTraP2 interpolated the bands from 213 irreducible k-points. The sums over the Fermi surface are at 300 K, without spin–orbit coupling. The plasma frequency is Drude's, unscreened. All electrons are taken to have one mean free path λ, which isn't calculated. Correlations that make electrons heavier are left out."], "caution": "The crystal's structure or ground state is in some doubt; see the notes after the results.", "values": {"plasma_frequency_eV": 3.55, "rms_fermi_velocity_1e5_m_per_s": 5.77, "resistivity_times_mean_free_path_1e-16_ohm_m2": 24.6, "lowest_plasma_frequency_eV": 3.01, "highest_plasma_frequency_eV": 3.8, "resistivity_times_mean_free_path_along_best_axis_1e-16_ohm_m2": 21.9, "resistivity_times_mean_free_path_along_worst_axis_1e-16_ohm_m2": 32.4}, "structure": {"cell": {"a": 6.046, "c": 26.605}, "sites": [["Ba", "3a", 0, 0, 0], ["Au", "3b", 0, 0, 0.5], ["Au", "6c", 0, 0, 0.3306], ["Au", "18h", 0.1752, 0.8248, 0.2523], ["Sb", "6c", 0, 0, 0.1784]], "relaxed_in": "r²SCAN", "starting_structure": "a calculated one from the Alexandria database"}, "ground_state": {"method": "r²SCAN", "program": "dft", "energy_above_hull_meV_per_atom": 91, "magnetic_order": "none"}, "notes_on_the_results": {"notes": ["The plasma frequency is 3.80 eV in the ab plane and 3.01 along c, with a root mean square of 3.55. On their own k-mesh, these sums have 0.34 states per eV and atom at the Fermi level.", "The resistivity times λ is 21.9 × 10⁻¹⁶ Ω m² in the ab plane and 32.4 along c, with a harmonic mean of 24.6.", "The remaining notes are on the crystal's structure and ground state.", "The crystal's relaxation moved far from the starting structure."]}, "run_times": {"this_property": ["r²SCAN single point with band energies (12 atoms, 196 k-points, bands at 35 k-points): 54 s on 4 vCPUs (Intel Xeon).", "r²SCAN single point with band energies, 4 runs (12 atoms, 196 k-points): from 19 s (bands at 213 k-points) to 37 s (bands at 98 k-points) on 16 vCPUs, summing to 2.0 min.", "BoltzTraP2, band interpolation and Boltzmann transport, 3 runs (12 atoms, 5 bands): from 3 s (35 irreducible k-points) to 5 s (213 irreducible k-points) on 4 vCPUs (AMD EPYC), summing to 11 s.", "Together these used 37 vCPU-minutes."]}}